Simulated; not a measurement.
{"formula": "Li2CoSnS4", "space_group": "Pc", "property": "orbital make-up of the electronic states", "method": {"name": "r²SCAN, with Löwdin's projections of the states", "program": "our DFT code", "known_error": "In our tests on 61 crystals, our DFT code and VASP agreed within 0.05 eV on a centre and 1 point on a share nine times in ten, but another choice of orbitals often changes a share by 10 to 60% of itself, and typically moves a centre by 0.1 eV, or by 0.3 for an early metal's d and 0.7 for a metal's p."}, "notes": ["Our DFT code projects the states on free atoms' orbitals, made orthogonal by Löwdin's method, and our own script averages over energy, so counts and shares are approximate.", "A shell's centre is the mean energy of the middle 80% of its filled states, over all its element's atoms, and its marks are the means around their 10% and 90% points. Its count includes its share of the bonds, so a formally empty shell has one too.", "Energies are from the valence-band top, and states are counted down to −12 eV, or −17 for Sn 5s, Sn 5p and S 3p. A shell may have gaps between its marks, so its centre is a mean and needn't be a level. Weight in a distant band can pull a mark far out, and the centre too.", "The shares of the highest filled and the lowest empty state are means over any states that are degenerate with them. Those within 0.3 eV can differ, since a flatter band nearby can outweigh that state.", "The rest of the states lies in shells that aren't named, such as most elements' outer s, or in no orbital, as between the atoms. Most metals' empty p shells aren't projected on, so their neighbours' counts and shares take in part of that weight.", "These states are calculated without spin–orbit coupling, which would split Sn 5p.", "The remaining notes are on the crystal's structure and ground state.", "r²SCAN can choose the wrong magnetic order, or give one to a crystal that really has none."], "caution": "The crystal's structure or ground state is in some doubt; see the notes after the results.", "values": {"filled_shells": {"Co 3d": {"electrons_per_atom": 7.4, "centre_eV": -2.18, "lower_mark_eV": -4.2, "upper_mark_eV": -0.3}, "Sn 5s": {"electrons_per_atom": 1.2, "centre_eV": -8.37, "lower_mark_eV": -13.3, "upper_mark_eV": -5.7}, "Sn 5p": {"electrons_per_atom": 2.0, "centre_eV": null, "lower_mark_eV": null, "upper_mark_eV": -2.1}, "S 3p": {"electrons_per_atom": 4.9, "centre_eV": -2.46, "lower_mark_eV": -4.6, "upper_mark_eV": -0.8}}, "shares_within_0.3_eV_of_the_valence_band_top_percent": {"Co 3d": 66, "S 3p": 30, "Sn 5p": 1, "the rest": 3}, "shares_within_0.3_eV_of_the_conduction_band_bottom_percent": {"Co 3d": 64, "S 3p": 18, "Sn 5s": 6, "Sn 5p": 3, "the rest": 9}, "shares_of_the_highest_filled_state_percent": {"Co 3d": 64, "S 3p": 33, "the rest": 2}, "shares_of_the_lowest_empty_state_percent": {"Co 3d": 61, "S 3p": 18, "Sn 5s": 8, "Sn 5p": 3, "the rest": 9}}, "structure": {"cell": {"a": 6.365, "b": 6.707, "c": 10.184, "beta": 128.68}, "sites": [["Li", "2a", 0, 0.1628, 0], ["Li", "2a", 0.2536, 0.3359, 0.753], ["Co", "2a", 0.5018, 0.1725, 0.5041], ["Sn", "2a", 0.7454, 0.3282, 0.2501], ["S", "2a", 0.1354, 0.1752, 0.4995], ["S", "2a", 0.3767, 0.3169, 0.2607], ["S", "2a", 0.6195, 0.1504, 0.0041], ["S", "2a", 0.8565, 0.3306, 0.7406]], "relaxed_in": "r²SCAN", "starting_structure": "a measured one from the Crystallography Open Database"}, "ground_state": {"method": "r²SCAN", "program": "our DFT code", "energy_above_hull_meV_per_atom": 0, "magnetic_order": "antiferromagnetic"}, "notes_on_the_results": {"notes": ["Part of Sn 5p lies far down, among the s bands, which pull its lower mark down to −12.4 eV, and can pull its centre too, which comes out at −5.77 eV, so neither is given as a value.", "The remaining notes are on the crystal's structure and ground state.", "Without a U, the gap in r²SCAN of a compound with moments on an open d shell can be several times too narrow."]}, "run_times": {"this_property": ["Our DFT code, r²SCAN single point with density of states (32 atoms, 48 k-points, 324-point k-mesh for the density of states, spin-polarised): 7.4 min on 16 vCPUs (AMD EPYC)."]}}